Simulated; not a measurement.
{"formula": "Y6Pd5Au", "space_group": "Immm", "property": "relaxed structure and formation energy", "method": {"name": "r²SCAN", "program": "dft", "known_error": "On alloys and other crystals with few anions or none in our tests, it missed measured formation enthalpies by 0.05 eV per atom and volumes by 1.5% on average. Its competing phases and elements may have used any of our builds. Put on one zero, their energies agreed within 0.13 meV per atom in nine of ten, but about one magnetic run in fifty ended in another state."}, "notes": ["A learned potential took the relaxation's first steps, and DFT finished it. No distortion of lower symmetry was looked for, except any that an order of spins or orbitals brings, so the crystal may be unstable against one.", "The values with spin–orbit coupling rest on a further run, with no atom moved. All the others leave it out.", "The hull is built from a list of measured and predicted phases of these elements, in the same method. Most of those were relaxed by a learned potential and then loosely by DFT, which in a few left the potential's cell as it was.", "In our tests the cohesive energies of 22 transition metals missed by 0.4 eV per atom on average, and a compound carries its elements' errors in proportion.", "The states at the Fermi level are averaged over about 0.1 eV.", "A label such as Y1 counts that element's sites, in the structure's order.", "The formation energy is relative to hcp Y (ferromagnetic in r²SCAN, unlike the real metal; the moments lower that metal by about 40 meV per Y atom), fcc Pd (ferromagnetic in r²SCAN, unlike the real metal; the moments lower that metal by about 10 meV per Pd atom) and fcc Au.", "Our list of phases has no other structure of this formula, so none was compared."], "structure": {"cell": {"a": 4.971, "b": 7.021, "c": 14.906}, "sites": [["Y", "4g", 0, 0.2468, 0], ["Y", "8l", 0, 0.2515, 0.3319], ["Pd", "2b", 0, 0.5, 0.5], ["Pd", "4i", 0, 0, 0.1663], ["Pd", "4j", 0.5, 0, 0.3333], ["Au", "2c", 0.5, 0.5, 0]], "relaxed_in": "r²SCAN", "before_relaxation": {"source": "a calculated one from the Alexandria database", "space_group": "Immm", "cell": {"a": 5.005, "b": 7.064, "c": 14.993}, "sites": [["Y", "4g", 0, 0.2465, 0], ["Y", "8l", 0, 0.2517, 0.3322], ["Pd", "2b", 0, 0.5, 0.5], ["Pd", "4i", 0, 0, 0.1668], ["Pd", "4j", 0.5, 0, 0.3327], ["Au", "2c", 0.5, 0.5, 0]]}}, "values": {"formation_energy_eV_per_atom": -0.889, "energy_above_hull_meV_per_atom": 40, "cohesive_energy_eV_per_atom": 4.94, "band_gap_eV": 0.0, "states_at_fermi_level_per_eV_per_atom": 0.63, "unenhanced_sommerfeld_coefficient_mJ_per_K2_per_mol_of_atoms": 1.49, "density_g_per_cm3": 8.06, "volume_Å3_per_atom": 21.68, "magnetic_order": "none", "formation_energy_with_spin_orbit_eV_per_atom": -0.892, "band_gap_with_spin_orbit_eV": 0.0, "states_at_fermi_level_with_spin_orbit_per_eV_per_atom": 0.63, "dimensions_of_bonding": 3, "is_polar": false, "nearest_neighbours_Å": {"Y–Pd": 3.02, "Y–Au": 3.06}, "neighbours": {"Y1": "6 Pd (2 at 3.02, 2 at 3.03 and 2 at 3.05 Å), 2 Au at 3.06 Å and 6 Y (1 at 3.47, 4 at 3.53 and 1 at 3.56 Å)", "Y2": "7 Pd at 3.02 to 3.05 Å, 1 Au at 3.07 Å and 6 Y (2 at 3.48, 1 at 3.49 and 3 at 3.53 Å)", "Pd1": "8 Y (4 at 3.03 and 4 at 3.05 Å), 4 Pd at 3.51 Å and 2 Au at 3.51 Å", "Pd2": "8 Y (2 at 3.02, 2 at 3.03 and 4 at 3.04 Å) and 6 Pd (4 at 3.51 and 2 at 3.52 Å)", "Pd3": "8 Y (2 at 3.02 and 6 at 3.05 Å), 4 Pd (2 at 3.51 and 2 at 3.52 Å) and 2 Au at 3.51 Å", "Au": "8 Y (4 at 3.06 and 4 at 3.07 Å) and 6 Pd at 3.51 Å"}, "lowest_mixture_of_other_formulas": [{"formula": "YPd", "space_group": "Cmcm", "share_of_atoms": 0.5, "formation_energy_eV_per_atom": -0.921, "structure_is_from": "the Materials Project"}, {"formula": "Y3Pd2Au", "space_group": "P2_1/m", "share_of_atoms": 0.5, "formation_energy_eV_per_atom": -0.936, "structure_is_by_analogy": true}], "energy_above_that_mixture_meV_per_atom": 40}, "notes_on_the_results": {"notes": ["No lower state came from starting with parallel or opposed spins."]}, "run_times": {"relaxation_and_ground_state": ["The learned potential PET-MAD, first guess at the structure, which DFT may not use (12 atoms): 15 s on 4 vCPUs (AMD EPYC).", "r²SCAN single point, 9 runs (12 atoms): from 13 s (128 k-points, light settings) to 38 s (135 k-points, spin-polarised, light settings) on 4 vCPUs (AMD EPYC), summing to 3.6 min.", "r²SCAN single point, 3 runs: from 11 s (12 atoms, 360 k-points) to 27 s (24 atoms, 64 k-points, spin-polarised, light settings) on 16 vCPUs (AMD EPYC), summing to 49 s.", "r²SCAN relaxation (12 atoms, 144 k-points, 4 steps): 11 s on 16 vCPUs (AMD EPYC).", "r²SCAN single point with band energies (12 atoms, 200 k-points, bands at 162 k-points): 21 s on 16 vCPUs (AMD EPYC).", "r²SCAN single point with density of states (12 atoms, 72 k-points, 576-point k-mesh for the density of states): 16 s on 16 vCPUs (AMD EPYC).", "r²SCAN+SOC single point with density of states (12 atoms, 72 k-points, 576-point k-mesh for the density of states): 33 s on 16 vCPUs (AMD EPYC).", "Together these used 50 vCPU-minutes."]}}